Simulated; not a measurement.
{"property": "adsorption energy", "adsorbate": "AsH3", "adsorbate_name": "arsine", "adsorbate_formula": "H3As", "surface": "bare Cu₂O(111)", "series": ["Adsorption of the hydrides of group 15 on bare Cu₂O(111), changing the element", "Adsorption of AsH3 on bare oxides, changing the oxide"], "definition": "The energy of the slab with one adsorbate, less those of the relaxed clean slab and the free adsorbate, so that a negative one means binding. It has no zero-point, thermal or spin–orbit term.", "method": "Plane-wave PAW DFT, with a dipole correction and Gaussian smearing of 0.01 eV, extrapolated to none. r²SCAN+rVV10 relaxed the slabs at a cutoff of 570 eV with the Γ point. rev-vdW-DF2, RPBE-D3, HSE06-D3 and ωB97M-V are self-consistent single points on those structures, at 510 eV (570 for ωB97M-V). D3 is the dftd3 library's, with zero damping for RPBE and Becke–Johnson damping for HSE06. The free adsorbate is in a box, at Γ. The DFT code's cutoffs are the middle of a smooth edge, and its single points have its search for lower electronic states. The slab's runs have no spin, and that with the adsorbate was tested for a magnetic state.", "slab": "The slab was cut from the bulk crystal, with 4 trilayers, of which the lowest 2 are held. Its back is bare and relaxed. Its cell has 32 O and 64 Cu, and one adsorbate on one side, which is 0.81 per nm².", "search": "The learned potential PET-MAD with D3 proposed poses from 80 starts and 48 further moves. DFT took a few steps in 10 trials, and went on to relax 5. The search was for the whole molecule, and didn't look for its reactions, whose products may lie much lower. Starts were put in contact, so a barrier may lie between the gas and a structure here.", "known_errors": "Against 25 measured energies of small molecules on bare MgO, TiO₂ and ZnO, r²SCAN+rVV10 passed our check. It missed them by 0.12 eV on average (20% of their mean), always binding too strongly, and changes between like cases by 0.08 eV (23%). The other methods' errors in the energies were 9% in rev-vdW-DF2, 17% in RPBE-D3, 24% in HSE06-D3 and 19% in ωB97M-V. None of those adsorbates had As, so this case counts as unchecked. In 76 adsorptions of molecules on silicon and, less often, its oxide and nitride, mostly weak ones, the mean differences from our values corrected to CCSD(T) were 8% (0.05 eV) for r²SCAN+rVV10, 10% for rev-vdW-DF2, 12% for ωB97M-V, 15% for RPBE-D3 and 17% for HSE06-D3. In 70 random cases, two searches that were at least as thorough as this one differed by over 0.05 eV in five (by up to 1.2 eV, or about 50%), and in a sixth only one of them found a minimum with the molecule whole. So a lower structure is missed in a few per cent or more. In 25 cases, 1.3 to 2 times the area moved the energy by 0.02 eV on average (1%), and 0.19 at most. In 27 cases on nine crystalline faces, a slab half as thick again moved it by 0.01 eV on average (1%) and 0.08 at most, but on rutile TiO₂(110) the thickness moved it by up to 0.3 eV (12%).", "notes": ["This is the stoichiometric face, whose singly bonded Cu have sunk sideways, 1.6 Å from their sites, and move easily. A face without them may be more stable, and wasn't tried.", "The energies here count from a higher, metastable form."], "doubts": ["Some of these results are doubtful; see the notes after them."], "adsorption_energy_eV": {"r²SCAN+rVV10": -1.31, "rev-vdW-DF2": -1.17, "RPBE-D3": -1.31, "HSE06-D3": -1.51, "ωB97M-V": -1.4}, "agreement": "The 5 functionals agree on the sign. They span 0.34 eV, or 26% of r²SCAN+rVV10's value.", "log10_of_the_desorption_rate_per_s": {"about": "Only an estimate, which takes the binding energy for the barrier. Its prefactor of 1e15 per second is assumed, and could be off by two or three powers of ten. Each 0.1 eV of error in the energy is about another, and r²SCAN+rVV10 mostly binds too strongly, so the true rate is probably higher, and may lie outside the range. A reaction may come first.", "150 °C": {"r²SCAN+rVV10": -1, "range_over_the_functionals": [-3, 1]}, "300 °C": {"r²SCAN+rVV10": 3, "range_over_the_functionals": [2, 5]}}, "in_r²SCAN+rVV10": {"geometry": {"about": "A bond here is a distance within 0.4 Å of the sum of two covalent radii, or 0.3 Å with H.", "binding": "Its As is bonded to 1 Cu of the surface.", "bonds_to_the_surface": {"adsorbate As (which had bonds to 3 H) to surface Cu (which had bonds to 1 O)": {"ang": [2.25], "bond_index_ICOBI": [0.48]}}, "height_of_its_lowest_As_over_the_outermost_O_ang": 1.6, "its_most_changed_bonds_free_and_adsorbed_ang": {"As–H": [[1.516, 1.501], [1.516, 1.504], [1.516, 1.504]]}, "angles_free_and_adsorbed_deg": {"at its bonded As": [[91.4, 91.4, 91.5], [98.4, 98.5, 98.5]]}, "largest_move_in_the_slab_but_for_H_ang": {"Cu": 1.07}, "shortest_distance_to_its_periodic_images_ang": 9.69}, "parts_of_the_energy_eV": {"straining_the_slab": 0.28, "straining_the_adsorbate": 0.09, "joining_the_two_in_those_shapes": -1.68}, "rVV10's_term_within_the_whole_eV": -0.19, "bader_charges_e": {"net_on_the_adsorbate's_atoms": 0.22, "at_its_closest_bonds_before_and_after": {"adsorbate As (which had bonds to 3 H)": [0.75, 0.82], "surface Cu (which had bonds to 1 O)": [0.32, 0.39]}}, "dipole_of_the_free_adsorbate_debye": 0.24, "shift_of_the_vacuum_level_on_adsorption_eV": -0.76, "vibrations": {"about": "Harmonic and unscaled. The slab is fixed but for atoms bonded to the adsorbate (unless 6.5 or more times as heavy as their partner), so some modes are partly the slab's. The zero-point change is with all of it fixed. The adsorbed list has only modes with over 12% of their kinetic energy on the adsorbate, so it may lack the As–Cu stretching against the surface, in which mostly the slab's lighter atom moves. Modes against the surface are rough, and those under 100 cm⁻¹ aren't listed.", "free_per_cm": [2204, 2204, 2187, 1021, 1020, 929], "adsorbed_per_cm": [2256, 2243, 2228, 991, 991, 894, 394, 386, 313, 127], "change_of_zero_point_energy_on_adsorption_eV": 0.07}, "other_relaxed_structures": [{"binding": "Its As is bonded to 1 Cu of the surface; 1 of its H is bonded to 1 Cu of the surface.", "closest_bonds": ["adsorbate As (which had bonds to 3 H) to surface Cu (which had bonds to 1 O), 2.55 Å", "adsorbate H (which had bonds to 1 As) to surface Cu (which had bonds to 1 O), 1.68 Å"], "energy_from_the_same_zero_eV": -0.97}], "structure": {"about": "In Å, from the slab's nearest atom, with z along the outward normal.", "cell_ang": [[11.965, 0.0, 0.0], [-5.982, 10.362, 0.0], [0.0, 0.0, 26.0]], "adsorbate": ["As -0.11 -0.32 2.22", "H -1.28 0.22 2.99", "H -0.13 -1.73 2.75", "H 1.00 0.22 3.08"], "nearest_atoms_of_the_slab": ["Cu 0.00 0.00 0.00", "Cu -1.74 -2.33 -0.12", "Cu 1.56 -2.22 -0.15", "O -0.06 -3.04 -0.43", "Cu -1.72 2.43 0.13", "O -3.30 -1.83 0.64", "Cu -3.41 -0.17 -0.06", "O 3.10 -1.58 0.56", "O -0.25 3.17 0.86", "Cu 3.01 0.10 -0.09", "Cu 1.28 2.56 0.14"]}}, "orbital_levels_from_the_vacuum_eV": {"about": "A thin slab's edges differ from a thick crystal's, and may be those of either face. An empty level within 1.2 eV of the vacuum is left out.", "r²SCAN+rVV10": {"clean_slab_over_the_whole_zone": {"highest_filled": -5.16, "lowest_empty": -4.29}, "free_adsorbate": {"highest_filled": -7.06}, "with_the_adsorbate_on_the_mesh": {"highest_filled": -4.44, "lowest_empty": -3.54, "shares_of_those_on_the_adsorbate": [0.0, 0.0]}}, "HSE06": {"clean_slab_over_the_whole_zone": {"highest_filled": -5.8, "lowest_empty": -3.76}, "free_adsorbate": {"highest_filled": -7.54}, "with_the_adsorbate_on_the_mesh": {"highest_filled": -5.04, "lowest_empty": -3.0, "shares_of_those_on_the_adsorbate": [0.0, 0.01]}}}, "notes_on_the_results": {"doubts": ["An atom of the slab more than 5 Å from the adsorbate moved by 0.6 Å, so the value may depend on the size of the cell."]}, "runs_below": "They are those on the slab with its adsorbate, and any that ran out of memory. The references' had like inputs, and are left out with their warnings. The first steps were stopped after six on purpose, which the DFT code can call a failure.", "run_times": ["search for poses with the learned potential PET-MAD-S 1.6.0 and D3 (100 atoms): 1,013 s on 16 vCPUs (Intel Xeon).", "r²SCAN+rVV10 first steps from several poses in the DFT code, 3 runs (100 atoms): 216 to 489 s each on 8 vCPUs (AMD EPYC, Intel Xeon).", "r²SCAN+rVV10 relaxation, 5 runs (100 atoms): 74 to 241 s each on 8 vCPUs (AMD EPYC, Intel Xeon).", "r²SCAN+rVV10 forces at displaced structures, for vibrations, in the DFT code (100 atoms): 1,782 s on 8 vCPUs (Intel Xeon).", "r²SCAN+rVV10 single point, 3 runs (100 atoms): 206 to 458 s each on 8 vCPUs (AMD EPYC, Intel Xeon).", "rev-vdW-DF2 and RPBE single points (100 atoms): 54 s on 8 vCPUs (Intel Xeon).", "HSE06 single point (100 atoms): 762 s on 8 vCPUs (Intel Xeon).", "ωB97M-V single point (100 atoms): 4,605 s on 8 vCPUs (Intel Xeon)."]}